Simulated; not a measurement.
{"formula": "GaAl2Te3", "space_group": "C2/m", "property": "spin–orbit splittings at the band edges", "method": {"name": "r²SCAN with spin–orbit coupling", "program": "dft", "known_error": "In our tests on 11 semiconductors with no atom heavier than tellurium, r²SCAN's split-off energies were typically 5% under the measured ones (in Carrier and Wei, arXiv:cond-mat/0403409), while its gaps are usually too narrow, and its spin splittings have had only one test against measurement (Sakano et al., arXiv:1205.3005)."}, "notes": ["The bands, and so the gap, were made self-consistent with spin–orbit coupling, with no atom moved.", "The crystal has an inversion, which with time reversal keeps every level twofold, so no band's spins are split.", "Coordinates of k are in the reciprocal axes of the conventional cell.", "The remaining notes are on the crystal's structure and ground state.", "The gap in r²SCAN+rVV10 is typically 20 to 30% too narrow, by our tests."], "values": {"r²SCAN_gap_without_the_coupling_eV": 1.64, "r²SCAN_gap_with_the_coupling_eV": 1.58, "valence_top_at": "near k = (0.79, 0, 0.08)", "conduction_bottom_at": "near k = (0.01, 0.39, 0.5)", "valence_spin_splitting_meV": 0, "valence_spin_splitting_coefficient_α_eV_Å": 0, "conduction_spin_splitting_meV": 0, "conduction_spin_splitting_coefficient_α_eV_Å": 0}, "structure": {"cell": {"a": 17.83, "b": 4.091, "c": 10.64, "beta": 105.42}, "sites": [["Ga", "4i", 0.1438, 0, 0.4163], ["Al", "4i", 0.2448, 0, 0.2966], ["Al", "4i", 0.4352, 0, 0.9126], ["Te", "4i", 0.1559, 0, 0.0535], ["Te", "4i", 0.1571, 0, 0.673], ["Te", "4i", 0.4546, 0, 0.6713]], "relaxed_in": "r²SCAN+rVV10", "starting_structure": "a calculated one from the Open Quantum Materials Database"}, "ground_state": {"method": "r²SCAN+rVV10", "program": "dft", "energy_above_hull_meV_per_atom": 2, "magnetic_order": "none"}, "notes_on_the_results": {"notes": ["Without the coupling, neither edge is a threefold level that lies clear of the other bands, so no split-off energy is given."]}, "run_times": {"this_property": ["r²SCAN single point, 2 runs (12 atoms): 10 s (36 k-points) and 20 s (120 k-points) on 4 vCPUs (AMD EPYC).", "r²SCAN single point with band energies, 2 runs (12 atoms, 36 k-points): 9 s (bands at 63 k-points) and 28 s (bands at 61 k-points) on 16 vCPUs (AMD EPYC).", "r²SCAN single point with band energies (12 atoms, 36 k-points, bands at 15 k-points): 11 s on 4 vCPUs (AMD EPYC).", "r²SCAN+SOC single point with band energies (12 atoms, 36 k-points, with a search for the band edges over many further k-points): 25 s on 16 vCPUs (AMD EPYC).", "Together these used 19 vCPU-minutes."]}}